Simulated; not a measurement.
{"formula": "Ag2HgSiTe2Se2", "space_group": "C2", "property": "band gap under pressure", "method": {"name": "r²SCAN+rVV10, from cells of slightly less and more volume with the shape and atoms relaxed, at 0 K", "program": "dft", "known_error": "In our tests of r²SCAN on nine mostly stiff crystals without moments, the gap's dE/d ln V was on average 1.0 eV from the measured one and its dE/dP 7 meV per GPa, though a soft crystal's error per GPa can be many times that."}, "notes": ["The slopes leave out spin–orbit coupling, which can change them.", "The remaining notes are on the crystal's structure and ground state.", "r²SCAN+rVV10 puts Cu's and Ag's filled d levels too high, so such a compound's gap is typically 0.6 to 1.1 eV too narrow, and can close.", "With spin–orbit coupling a gap in r²SCAN+rVV10 is usually too narrow, so it needn't be nearer the real one than the gap without."], "structure": {"cell": {"a": 13.377, "b": 6.056, "c": 6.024, "beta": 115.11}, "sites": [["Ag", "4c", 0.2454, 0, 0.292], ["Hg", "2a", 0, 0.609, 0], ["Si", "2b", 0, 0.0854, 0.5], ["Te", "4c", 0.1346, 0.8299, 0.8264], ["Se", "4c", 0.1062, 0.2772, 0.3553]], "relaxed_in": "r²SCAN+rVV10", "starting_structure": "a calculated one from the Open Quantum Materials Database"}, "values": {"gap_slope_with_pressure_meV_per_GPa": 180, "gap_slope_with_log_volume_eV": -6.13, "least_direct_gap_slope_with_log_volume_eV": -6.13, "hydrostatic_bulk_modulus_GPa": 34.2}, "ground_state": {"method": "r²SCAN+rVV10", "program": "dft", "energy_above_hull_meV_per_atom": 67, "band_gap_eV": 0.58, "band_gap_with_spin_orbit_eV": 0.46, "magnetic_order": "none"}, "notes_on_the_results": {"notes": ["With 2% less and more volume (steps of 0.02 in ln V), and the shape and atoms relaxed, the pressure changes by +0.66 and −0.70 GPa, which is a bulk modulus of 34.2 GPa. Each 1% of volume changes a by 0.51%, b by 0.30% and c by 0.19%, and the angles too.", "The r²SCAN+rVV10 gap changes by +128 meV when squeezed and by −117 meV when stretched, so dE/d ln V is −6.13 eV and dE/dP is 179.5 meV per GPa.", "The gap stays direct, so the least direct gap has nearly the same slope."]}, "run_times": {"this_property": ["r²SCAN+rVV10 relaxation in a fixed cell, 9 runs (8 atoms, 200 k-points): from 21 s (4 steps) to 34 s (7 steps) on 16 vCPUs (AMD EPYC), summing to 4.1 min.", "r²SCAN+rVV10 single point with band energies, 2 runs (8 atoms, 120 k-points, bands at 49 k-points): 11 to 13 s each on 16 vCPUs (AMD EPYC).", "r²SCAN+rVV10 single point with band energies (8 atoms, 96 k-points, bands at 49 k-points): 40 s on 4 vCPUs (AMD EPYC).", "Together these used 75 vCPU-minutes."]}}